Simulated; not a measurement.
{"formula": "TaSe2", "space_group": "P6_3mc", "property": "Bader charges", "method": {"name": "r²SCAN+rVV10, with Bader's analysis of the density", "program": "our DFT code", "known_error": "In our tests on over 100 crystals, our DFT code's and VASP's mean charges of an element differed by 0.01 e in the median, and by about 0.3 e at most, in perchlorates, where our DFT code's match a calculation with all the electrons."}, "notes": ["A Bader charge is not an oxidation state: in a salt it's usually smaller, and in an alloy it also counts how the atoms share the space.", "Our own script averages the atoms' charges, and gives any maximum of the density on a bond between two like atoms of a non-metal or metalloid to those atoms.", "Electrons between the atoms, as in an electride, count as an atom's unless the density has a maximum there.", "The values leave out spin–orbit coupling.", "The remaining notes are on the crystal's structure and ground state.", "The magnetic orders were compared without spin–orbit coupling, which is strong on Ta, and can change which is lowest."], "caution": "The crystal's structure or ground state is in some doubt; see the notes after the results.", "structure": {"cell": {"a": 3.455, "c": 25.879}, "sites": [["Ta", "2b", "1/3", "2/3", 0], ["Ta", "2b", "1/3", "2/3", 0.2493], ["Se", "2a", 0, 0, 0.0642], ["Se", "2a", 0, 0, 0.4355], ["Se", "2b", "1/3", "2/3", 0.685], ["Se", "2b", "1/3", "2/3", 0.8136]], "relaxed_in": "r²SCAN+rVV10", "starting_structure": "a calculated one from the Materials Project"}, "values": {"mean_charges_e": {"Ta": 1.64, "Se": -0.82}, "mean_basin_volumes_Å3": {"Ta": 13.9, "Se": 26.5}}, "ground_state": {"method": "r²SCAN+rVV10", "program": "our DFT code", "energy_above_hull_meV_per_atom": 0, "magnetic_order": "ferromagnetic", "kind_of_order_is_decided_in_this_method": false}, "notes_on_the_results": {"notes": ["The remaining notes are on the crystal's structure and ground state.", "The magnetic order is undecided, since the lowest states are too close to rank with confidence. DFT often gives a metal weak moments that the real one lacks, so this one's may not be real.", "Spin–orbit coupling takes the ground state's density of states at the Fermi level from 0.45 to 0.61 per eV per atom. So large a change may come from a sharp peak, and is then unreliable.", "Spin–orbit coupling takes the ground state's largest spin moment from 0.41 to 0.27 μB."]}, "run_times": {"this_property": ["Our DFT code, r²SCAN+rVV10 single point with Bader charges (12 atoms, 392 k-points, spin-polarised): 65 s on 16 vCPUs (AMD EPYC)."]}}